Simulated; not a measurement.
{"title": "Dissociative adsorption, on bare Si(100), with buckled dimers (p(2×2)): HfCl₄ dissociates at its bond to Cl", "sort": "dissociative adsorption", "process": "Steps of this sort occur in chemical vapour and atomic layer deposition. These molecules and this surface are one of many combinations that were calculated for comparison, and need not be a working process.", "equation": "HfCl₄ → HfCl₃* + Cl*", "notation": "A star marks what is bound to the surface.", "surface": "bare Si(100), with buckled dimers (p(2×2))", "molecules": ["HfCl₄, hafnium tetrachloride"], "series": [{"series": "on several surfaces: HfCl₄ dissociates at its bond to Cl", "what_changes": "the surface", "here": "bare Si(100), with buckled dimers (p(2×2))"}, {"series": "on bare Si(100), with buckled dimers (p(2×2)): MCl₄ dissociates at its bond to Cl", "what_changes": "the central atom M", "here": "Hf"}, {"series": "on bare Si(100), with buckled dimers (p(2×2)): HfL₄ dissociates at its bond to L", "what_changes": "the ligand L", "here": "Cl"}, {"series": "on bare Si(100), with buckled dimers (p(2×2)): HfCl₄ loses one Cl after another, the first as it arrives from the gas", "what_changes": "the number of ligands already lost", "here": 0}], "method": {"slab": "The slab was cut from the bulk crystal, with 7 atomic layers and an H-capped back. The lowest 2 layers and their H are held. The cell has r²SCAN+rVV10's own lattice constants. The p(2×2) buckling stands in for the real face's closely related c(4×2). For this record DFT relaxed all but the 32 held atoms of the slab's 72 (Si₅₆H₁₆), in a periodic cell of 10.87 by 10.87 Å at 90° (1.18 nm²) that is 27.5 Å high.", "dft": "Plane-wave PAW DFT in our DFT code, with a cutoff of 510 eV (around which the plane waves fade out), a 2×2 mesh of k-points shifted from Γ by 0.5 and 0.5 of a step, Gaussian smearing of 0.01 eV and a dipole correction. Each gas is one molecule in a box, at the same cutoff. Structures were converged on r²SCAN+rVV10's own forces, to 0.03 eV/Å unless a doubt says otherwise, by our optimiser, in which a learned potential only chooses the next point. Each energy is then a single point with a search for lower electronic states, magnetic ones included. The values in HSE06-D3(BJ), rev-vdW-DF2 and RPBE are such single points on r²SCAN+rVV10's structures, and not those methods' own minima or saddles. RPBE has no dispersion term, so can put a state that dispersion binds, as it does a large adsorbed molecule, far too high.", "search": "Paths were searched with the potential PET-MAD (PET-MAD-S 1.6, learned from r²SCAN without spin), with D3(BJ) added. From 8 choices of reacting atoms it relaxed 201 poses with the bonds half made, tried to climb from 26 of them to saddles, and drove the bonds from 20 other starts, and found 12 paths, repeats included. The choices were of these sorts: with the molecule's Hf brought to a Si atom bonded to three Si, and its Cl to a Si atom bonded to three Si, across the bond between those; with the molecule's Hf brought to a Si atom bonded to three Si, and its Cl to a Si atom bonded to three Si. A second learned potential made 132 further searches for saddles and relaxed 200 poses of the adsorbed gas. The path that is given began as the second potential's proposal. One of the lowest paths was then tried in DFT. A lower path, or another reaction altogether, may exist. Any barrier between the gas and the path's start wasn't searched for in DFT.", "zero_point_terms": "They are harmonic, from the vibrations of 11 atoms at and around the reacting bonds, with all the others held. Each is for r²SCAN+rVV10's own states, and needn't suit a method whose value is between others. "}, "known_errors": ["This sort of step missed our check against measurements. Against 2 measured activation energies of water's and methanol's sticking on Si(001), with zero-point terms added, r²SCAN+rVV10 was off by 0.45 eV on average (123% of their mean size), and too low in each. On the same structures the error was 0.27 eV (74%) in HSE06-D3(BJ), 0.33 eV (92%) in rev-vdW-DF2, 0.15 eV (40%) in RPBE. An apparent activation energy of sticking is only a rough measure of the saddle's energy from the gas. No precursor was checked.", "In 97 random steps of this kind, searched with one potential, a second search with twice the tries found a path more than 0.1 eV lower, or one with no barrier, in 16, where barriers averaged 0.9 eV. Three slower ones hadn't ended, and neither search can find a mechanism that wasn't among its routes.", "On our structures, mostly of non-metals, VASP's single points repeated 133 of r²SCAN+rVV10's barriers to 0.008 eV on average (1% of their mean size), and 159 reaction energies to 0.012 eV (1%). A finer k-mesh moved such values by under 0.01 eV on average (under 1%), and by 0.17 eV at most.", "Energies are electronic ones, extrapolated to no smearing, with no zero-point, thermal or entropy terms and no spin–orbit coupling. They hold for this slab and coverage, and the slab's size wasn't varied for this case."], "doubts": ["Some of these results are doubtful; see the notes after them."], "reacting_bonds": {"site_and_mechanism": "with the molecule's Hf brought to a Si atom bonded to three Si, and its Cl to a Si atom bonded to three Si, across the bond between those", "bonds_to_form": ["Hf73–Si50", "Cl75–Si53"], "bonds_to_break": ["Hf73–Cl75"], "bonds_free_to_break_or_stay": ["Si50–Si53"]}, "outcome": "No barrier was found along this path. DFT followed it downhill to the reacted state. It starts 0.33 eV below the reactants apart, with the gas's nearest atom 4.0 Å from one of the surface's. That took a rough scan of the bonds' lengths out of a shallow minimum, which rose by no more than 0.02 eV. The gas can also stay whole, as the adsorbed complex, and the barrier from that is unknown.", "values": [{"quantity": "barrier from the path's start to its end", "definition": "No saddle was found, in r²SCAN+rVV10. The other methods didn't test that.", "eV": {"r²SCAN+rVV10": 0.0}}, {"quantity": "adsorption energy", "definition": "The energy of the adsorbed complex less that of the reactants apart. It's negative where the gas binds. In that state Si53–Cl75 formed already, though none of the step's bonds has parted. Places near the reacting sites were searched, and DFT also began from the lowest pose of a separate search over the whole face.", "eV": {"r²SCAN+rVV10": -1.61, "HSE06-D3(BJ)": -1.78, "rev-vdW-DF2": -1.37, "RPBE": -0.37}, "agreement": "The slab's 3 methods with dispersion agree on the sign, and span 0.41 eV, or 25% of r²SCAN+rVV10's value. RPBE, without dispersion, has the same sign as r²SCAN+rVV10.", "zero_point_term_to_add_eV": {"r²SCAN+rVV10": 0.04}}, {"quantity": "reaction energy", "definition": "The energy of the path's end less that of the reactants apart. It's negative where the step releases energy. The product is the minimum in which this path ends, and may not be the lowest.", "eV": {"r²SCAN+rVV10": -1.64, "HSE06-D3(BJ)": -1.92, "rev-vdW-DF2": -1.47, "RPBE": -0.63}, "agreement": "The slab's 3 methods with dispersion agree on the sign, and span 0.45 eV, or 27% of r²SCAN+rVV10's value. RPBE, without dispersion, has the same sign as r²SCAN+rVV10.", "zero_point_term_to_add_eV": {"r²SCAN+rVV10": 0.04}}, {"quantity": "reaction energy to the lowest product found", "definition": "The same equation's energy, to the lowest product of a separate search over sites and conformers, which a learned potential proposed and DFT relaxed. No path to that product was calculated. This case's series take this value. Its route or site, before it relaxed: with the molecule's Hf brought to a Si atom bonded to three Si, and its Cl to a Si atom bonded to three Si, across the bond between those. In it Si49 is bonded to Si41, Si48, Si52 and Hf73; Si52 is bonded to Cl75, Si44, Si43 and Si49; Hf73 is bonded to Cl74, Cl76, Cl77, Si49, Si50 and Si41; Cl75 is bonded to Si52. It's the lower of the two in r²SCAN+rVV10, but in RPBE the product of the plain reaction energy lies lower.", "eV": {"r²SCAN+rVV10": -1.7, "HSE06-D3(BJ)": -1.95, "rev-vdW-DF2": -1.5, "RPBE": -0.49}, "agreement": "The slab's 3 methods with dispersion agree on the sign, and span 0.45 eV, or 26% of r²SCAN+rVV10's value. RPBE, without dispersion, has the same sign as r²SCAN+rVV10."}], "notes": ["HSE06-D3(BJ)'s values are less sure, since the program warned of the surface before the step, the path's end and the adsorbed complex (dispersion reference change)."], "states": {"about": "All of these are r²SCAN+rVV10's, unless a key names another method. An atom's number is its place in the cell, and a bonded neighbour is any atom within about 1.3 times the sum of the covalent radii, which at a saddle can be a mere contact. Energies count from the surface before the step, with any arriving gas far away. Bader's charges are left out where their basins were doubtful, and on a slab with covalent bonds between like atoms, where their signs can mislead. Löwdin's are on another scale, and are too positive by the electrons that their orbitals miss, as their mean shows. A slab's gap and edges are those of the whole thin slab at its k-points, surface states and underside included, so they aren't the material's own. Those points omit Γ, so they can overstate even the slab's gap, and serve only to compare states. Where a molecule has no bound empty level, its LUMO is a state of its box. The dipole is the whole cell's, and is positive where its positive end is on top.", "in_order": [{"state": "the surface before the step", "is": "a minimum", "lengths_Å": {"Si50–Si53": 2.34}, "bonded_neighbours_Å": {"Si50": "Si53 2.34, Si42 2.38, Si41 2.38", "Si53": "Si45 2.33, Si44 2.33, Si50 2.34"}, "loewdin_charges_e": {"Si50": -0.12, "Si53": 0.24, "mean of all atoms": 0.04}, "gap_eV": {"r²SCAN+rVV10": 0.45, "HSE06-D3(BJ)": 0.81}, "band_edges_from_the_vacuum_eV": {"r²SCAN+rVV10": {"highest_filled": -5.35, "lowest_empty": -4.9}, "HSE06-D3(BJ)": {"highest_filled": -5.51, "lowest_empty": -4.7}}, "dipole_e_Å": -0.23}, {"state": "the arriving gas", "is": "a molecule of HfCl₄", "lengths_Å": {"Hf73–Cl75": 2.3}, "bonded_neighbours_Å": {"Hf73": "Cl77 2.30, Cl74 2.30, Cl76 2.30, Cl75 2.30", "Cl75": "Hf73 2.30"}, "loewdin_charges_e": {"Hf73": 1.18, "Cl75": -0.25, "mean of all atoms": 0.04}, "homo_lumo_gap_eV": {"r²SCAN+rVV10": 5.88, "HSE06-D3(BJ)": 6.82}}, {"state": "the adsorbed complex", "is": "a minimum off the path, the lowest that was found with the gas whole, which may lie at another site", "energy_eV": -1.61, "lengths_Å": {"Hf73–Cl75": 2.54, "Cl75–Si53": 2.28, "Cl77–Si49": 2.28}, "bonded_neighbours_Å": {"Si49": "Cl77 2.28, Si41 2.33, Si48 2.34, Si52 2.39", "Si53": "Cl75 2.28, Si44 2.33, Si45 2.35, Si50 2.39", "Hf73": "Cl74 2.32, Cl76 2.32, Cl77 2.54, Cl75 2.54, Si50 2.99, Si52 2.99", "Cl75": "Si53 2.28, Hf73 2.54", "Cl77": "Si49 2.28, Hf73 2.54"}, "loewdin_charges_e": {"Si49": 0.28, "Si53": 0.28, "Hf73": 1.07, "Cl75": -0.13, "Cl77": -0.13, "mean of all atoms": 0.04}, "gap_eV": {"r²SCAN+rVV10": 0.69, "HSE06-D3(BJ)": 1.04}, "dipole_e_Å": -0.39, "other_bonds_since_the_reactants": "Si49–Cl77 and Si52–Hf73 formed"}, {"state": "the path's start", "is": "no minimum, but the point from which DFT's free relaxation began, as the potential's search placed it", "energy_eV": -0.33, "lengths_Å": {"Hf73–Si50": 4.26, "Cl75–Si53": 4.01, "Hf73–Cl75": 2.31, "Si50–Si53": 2.35}}, {"state": "the path's end", "is": "a minimum", "energy_eV": -1.64, "lengths_Å": {"Hf73–Si50": 2.65, "Cl75–Si53": 2.08, "Hf73–Cl75": 4.23, "Si50–Si53": 2.42}, "bonded_neighbours_Å": {"Si50": "Si42 2.36, Si41 2.36, Si53 2.42, Hf73 2.65", "Si53": "Cl75 2.08, Si44 2.36, Si45 2.36, Si50 2.42", "Hf73": "Cl76 2.30, Cl77 2.30, Cl74 2.32, Si50 2.65", "Cl75": "Si53 2.08"}, "loewdin_charges_e": {"Si50": -0.21, "Si53": 0.38, "Hf73": 1.1, "Cl75": -0.23, "mean of all atoms": 0.04}, "gap_eV": {"r²SCAN+rVV10": 0.64, "HSE06-D3(BJ)": 1.0}, "dipole_e_Å": -0.18}]}, "structures": {"about": "Positions in Å of the reacting groups and the atoms that hold them, with the vacuum along +z. The slab is periodic in its plane, so two bonded atoms may be printed a cell apart. The minima and saddles are r²SCAN+rVV10's.", "the path's start": "Si41 4.22 6.80 13.78; Si42 6.79 9.37 13.78; Si44 6.65 4.07 13.77; Si45 9.52 6.94 13.77; Si50 5.88 7.71 15.24; Si53 7.46 6.13 14.52; Hf73 6.32 7.12 19.44; Cl74 4.67 5.71 18.68; Cl75 8.34 6.72 18.39; Cl76 5.70 9.34 19.29; Cl77 6.63 6.68 21.68", "the path's end": "Si41 4.18 6.74 13.70; Si42 6.85 9.41 13.70; Si44 6.66 4.11 13.75; Si45 9.48 6.92 13.75; Si50 5.98 7.61 14.96; Si53 7.69 5.90 14.90; Hf73 5.24 8.34 17.39; Cl74 3.62 9.96 17.02; Cl75 8.21 5.38 16.85; Cl76 7.17 9.16 18.33; Cl77 4.43 6.40 18.31"}, "notes_on_the_results": {"doubts": ["The program warned of the lowest product in HSE06-D3(BJ) (dispersion reference change)."]}, "run_times": ["search for the step's paths with the learned potential PET-MAD and D3(BJ) (77 atoms): 3,041 s on 16 vCPUs (AMD EPYC).", "first guesses at the step's saddles with the learned potential PET-MAD and D3(BJ) (77 atoms): 238 s on 16 vCPUs (AMD EPYC).", "searches for saddles and their ends with a learned potential, and not DFT, 3 runs (77 atoms): 6 to 155 s each on one shared H100.", "turning groups about their bonds, with no energies: 2 s on 4 vCPUs (Intel Xeon).", "relaxations with a learned potential, and not DFT, 2 runs (77 atoms): 23 to 36 s each on one shared H100.", "checks of the proposed structures with the learned potential PET-MAD and D3(BJ), 2 runs (77 atoms): 24 to 1,103 s each on 8 vCPUs (AMD EPYC, Intel Xeon).", "r²SCAN+rVV10 relaxation in our DFT code, with the learned potential PET-MAD choosing the steps, 11 runs (72 to 77 atoms): 38 to 167 s each on 16 vCPUs (AMD EPYC, AMD EPYC 9755, Intel Xeon).", "r²SCAN+rVV10 single point in our DFT code, with a search for lower electronic states, 13 runs (72 to 77 atoms): 53 to 184 s each on 16 vCPUs (AMD EPYC, Intel Xeon, Intel Xeon 6975P-C).", "r²SCAN+rVV10 relaxation of a molecule in our DFT code, with the learned potential PET-MAD choosing the steps (5 atoms): 16 s on 8 vCPUs (AMD EPYC).", "r²SCAN+rVV10 single point of a molecule in our DFT code, with a search for lower electronic states (5 atoms): 28 s on 8 vCPUs (AMD EPYC).", "r²SCAN+rVV10 search for saddles and their ends in our DFT code, with the learned potential PET-MAD choosing the steps (77 atoms): 331 s on 16 vCPUs (AMD EPYC).", "search for the lowest product with the learned potential PET-MAD and D3(BJ) (77 atoms): 211 s on 16 vCPUs (AMD EPYC).", "rev-vdW-DF2 single point in our DFT code, with a search for lower electronic states, 2 runs (72 to 77 atoms): 59 to 241 s each on 16 vCPUs (AMD EPYC, Intel Xeon).", "RPBE single point in our DFT code, with a search for lower electronic states, 2 runs (72 to 77 atoms): 63 to 69 s each on 16 vCPUs (AMD EPYC, Intel Xeon).", "HSE06-D3(BJ) single point in our DFT code, with a search for lower electronic states (77 atoms): 20 s on one H100.", "rev-vdW-DF2 single point of a molecule in our DFT code, with a search for lower electronic states (5 atoms): 20 s on 8 vCPUs (AMD EPYC).", "RPBE single point of a molecule in our DFT code, with a search for lower electronic states (5 atoms): 10 s on 8 vCPUs (AMD EPYC).", "HSE06-D3(BJ) single point of a molecule in our DFT code, with a search for lower electronic states (5 atoms): 24 s on 8 vCPUs (AMD EPYC).", "HSE06-D3(BJ) single point in our DFT code, with a search for lower electronic states (72 atoms): 13 s on one H200.", "rev-vdW-DF2 single points on 2 structures in our DFT code, with a search for lower electronic states (77 atoms): 337 s on 16 vCPUs (AMD EPYC 9755).", "RPBE single points on 2 structures in our DFT code, with a search for lower electronic states (77 atoms): 242 s on 16 vCPUs (AMD EPYC 9755).", "HSE06-D3(BJ) single points on 2 structures in our DFT code, with a search for lower electronic states (77 atoms): 1,042 s on 16 vCPUs (AMD EPYC 9755).", "r²SCAN+rVV10 force constants by finite differences in our DFT code, 3 runs (72 to 77 atoms): 302 to 1,138 s each on 16 vCPUs (AMD EPYC, AMD EPYC 9755).", "r²SCAN+rVV10 force constants by finite differences in our DFT code (5 atoms): 83 s on 8 vCPUs (AMD EPYC)."]}